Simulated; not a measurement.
{"material": "amorphous Ta₀.₇Si₀.₃O₂.₃₅ on monolayer MoS₂", "family": "amorphous insulators on monolayer channels", "design": {"channel": "MoS2", "host": "Ta", "guest": "Si", "share": 0.3, "nitrogen": 0}, "what": "one periodic stack of amorphous Ta₀.₇Si₀.₃O₂.₃₅ and monolayer MoS₂, with two interfaces", "formula": "Mo12Ta24H8O84S24Si10", "method": "A stack is periodic, with one perfect trigonal prismatic sheet of 12 formula units between the two faces of a film of the insulator. The film was melted and quenched alone by the learned potential PET-MAD, with every mass set to 25 u, and four hydrogens on each face, which extra anions balance (two H₂O in an oxide). Restraints kept it within 21 Å, the anions apart, and each hydrogen on an anion near its face. That potential, with D3's dispersion, laid the sheet on the film and set the stack's height. Then r²SCAN+rVV10 relaxed its atoms for up to about eight steps at Γ, and r²SCAN at one other k-point lined up the sheet and the film's middle by the potentials at their atoms. The insulator's edges are medians over 6 cells of the glass alone, which PET-MAD quenched and r²SCAN relaxed. They are from PBE0 with 1/ε∞ of exact exchange, in one snapshot of PET-MAD's zero-point and 300 K vibrations. The sheet is cut from the 2H crystal, as r²SCAN+rVV10 relaxes that. Its edges are the free sheet's in HSE06, each moved as spin–orbit coupling moves r²SCAN's. The code is our DFT code, but for the crystal, the spin–orbit shifts and the glass's ε∞, which are VASP's.", "check_against_measurements": {"summary": "This method failed its check, against 20 barriers for holes by photoemission on MoS₂ and WS₂ of one or more layers. A change of insulator was 1.31 eV off (root mean square), where 0.5 was allowed and predicting no change gives 1.28. The values were 1.0 eV off, and the worst, one each of TiO₂ and ZnO, 2.5 eV. Three changes of channel on silica were 0.95 eV off, against 0.57. Six conduction edges by internal photoemission were from 0.4 eV too low to 1.4 eV too high. These figures are from before hydrogen was tethered to the anions in the melt. The channel's gap, which the barrier for electrons subtracts, is unchecked, as are the density, the permittivity and the bonds.", "properties": {}}, "caveats": ["The barriers rest on the dipoles of the film's faces, which the potential and the assumed amount of hydrogen set, and the standard errors leave that out. The potential feels no long-range field, and nothing keeps a film unpolarised. So a stack's barriers are for the film's middle, between faces whose own can differ by 2 eV. An insulator that is grown on a sheet may meet it quite differently, and its screening of the sheet's gap isn't included.", "A stack has a gap if r²SCAN gives it over 0.3 eV at its one k-point. The others are averaged in, and the mean is unsound if they are the majority.", "By our own rule, a cell is partly crystallised if its cations' strongest Bragg peak is over half a perfect crystal's. Glassy ones have 0.15 to 0.4 of it, and some lie between.", "The hybrid's gaps of these glasses can miss those of real films by about 2 eV either way. Silica's is 9.9 eV against a measured 8.9 (Afanas'ev and Stesmans, 2000).", "The quick quench leaves defects in some films, such as molecules of water, or silicon with under four anions."], "this_stack": {"electron_barrier_ev": 1.48, "hole_barrier_ev": 2.619, "r2scan_gap_at_one_k_point_ev": 2.125}, "mean_of_all_stacks": {"electron_barrier_ev": 1.301, "hole_barrier_ev": 2.797, "percent_with_a_gap": 100.0}, "partly_crystallised": false, "strongest_bragg_peak_of_the_cations": 0.224, "closest_pair_across_without_hydrogen": {"atoms": "S–O", "angstrom": 2.93}, "hydrogens_on_no_anion": 0, "oxygens_with_two_or_more_hydrogens": 1, "silicons_with_under_four_anions": 0, "quench_ps": 14.1, "structure_from_learned_potential": {"lattice_angstrom": [[11.0, 0.0, 0.0], [-5.5, 9.526, 0.0], [0.0, 0.0, 26.015]], "sites_fractional": [["Mo", 0.1837, 0.6757, 0.056], ["S", 0.8497, 0.3431, 0.9974], ["S", 0.8494, 0.3425, 0.1155], ["Mo", 0.3497, 0.009, 0.0561], ["S", 0.0169, 0.676, 0.9962], ["S", 0.0171, 0.6764, 0.1155], ["Mo", 0.1836, 0.1757, 0.0557], ["S", 0.8495, 0.842, 0.9962], ["S", 0.85, 0.8432, 0.1156], ["Mo", 0.3497, 0.5078, 0.0563], ["S", 0.0164, 0.1759, 0.9959], ["S", 0.0167, 0.1766, 0.115], ["Mo", 0.5161, 0.8422, 0.0566], ["S", 0.1836, 0.5092, 0.9964], ["S", 0.183, 0.5088, 0.1159], ["Mo", 0.517, 0.3419, 0.0553], ["S", 0.1834, 0.0087, 0.9961], ["S", 0.1831, 0.0097, 0.1156], ["Mo", 0.6833, 0.6751, 0.0564], ["S", 0.3503, 0.3421, 0.996], ["S", 0.3518, 0.3419, 0.115], ["Mo", 0.8495, 0.009, 0.0557], ["S", 0.5163, 0.6749, 0.9975], ["S", 0.5164, 0.6751, 0.1163], ["Mo", 0.6816, 0.1746, 0.0561], ["S", 0.3504, 0.8427, 0.9966], ["S", 0.3494, 0.8428, 0.116], ["Mo", 0.8493, 0.5099, 0.0561], ["S", 0.5159, 0.1744, 0.996], ["S", 0.5157, 0.1759, 0.1156], ["Mo", 0.0167, 0.8429, 0.0559], ["S", 0.6836, 0.5097, 0.9961], ["S", 0.6819, 0.5079, 0.1157], ["Mo", 0.0173, 0.3427, 0.0559], ["S", 0.6819, 0.008, 0.9963], ["S", 0.6836, 0.0095, 0.1159], ["O", 0.8545, 0.7053, 0.6496], ["O", 0.2805, 0.7003, 0.6263], ["O", 0.2514, 0.6626, 0.5222], ["Ta", 0.8218, 0.3066, 0.8187], ["O", 0.0031, 0.044, 0.8211], ["Ta", 0.1795, 0.169, 0.7912], ["O", 0.6849, 0.3444, 0.7919], ["Si", 0.7837, 0.6049, 0.2785], ["Ta", 0.0941, 0.1691, 0.2655], ["O", 0.4501, 0.7666, 0.7159], ["O", 0.7814, 0.6295, 0.469], ["Ta", 0.9522, 0.8142, 0.471], ["O", 0.048, 0.3062, 0.2878], ["O", 0.6048, 0.5188, 0.7246], ["O", 0.2461, 0.1145, 0.2742], ["Ta", 0.3331, 0.1383, 0.466], ["Ta", 0.6674, 0.3907, 0.723], ["Si", 0.3404, 0.0759, 0.7018], ["Ta", 0.3138, 0.0657, 0.3302], ["Si", 0.3118, 0.3896, 0.618], ["O", 0.7521, 0.0819, 0.5884], ["O", 0.8544, 0.0506, 0.3999], ["Ta", 0.5065, 0.6215, 0.7139], ["Ta", 0.0775, 0.4168, 0.3505], ["O", 0.6652, 0.6503, 0.2843], ["Ta", 0.1247, 0.6493, 0.4704], ["O", 0.0802, 0.465, 0.4282], ["O", 0.4934, 0.7732, 0.5658], ["Si", 0.3302, 0.6579, 0.574], ["O", 0.5587, 0.5732, 0.3782], ["O", 0.6813, 0.4189, 0.4024], ["O", 0.1844, 0.3205, 0.7565], ["O", 0.6462, 0.9479, 0.486], ["O", 0.0136, 0.6954, 0.4166], ["O", 0.6605, 0.7611, 0.6755], ["O", 0.2575, 0.7204, 0.8768], ["O", 0.4981, 0.224, 0.3263], ["O", 0.963, 0.3347, 0.7716], ["O", 0.4078, 0.435, 0.2964], ["O", 0.9401, 0.8678, 0.3981], ["Si", 0.7871, 0.8007, 0.6344], ["O", 0.2888, 0.0837, 0.6439], ["Ta", 0.6429, 0.799, 0.5223], ["O", 0.033, 0.071, 0.329], ["O", 0.8622, 0.5424, 0.7263], ["O", 0.7262, 0.3383, 0.6626], ["O", 0.266, 0.1434, 0.3888], ["Ta", 0.252, 0.7349, 0.6962], ["O", 0.1474, 0.882, 0.3419], ["O", 0.5294, 0.1513, 0.6026], ["O", 0.4305, 0.0627, 0.4439], ["O", 0.1781, 0.7334, 0.7696], ["O", 0.0766, 0.7756, 0.508], ["O", 0.9928, 0.2728, 0.553], ["O", 0.8932, 0.6733, 0.3255], ["Si", 0.9348, 0.695, 0.6997], ["O", 0.4539, 0.6003, 0.7852], ["Ta", 0.0588, 0.1117, 0.4027], ["O", 0.2272, 0.0706, 0.744], ["O", 0.8568, 0.6708, 0.2236], ["O", 0.6297, 0.0333, 0.6927], ["O", 0.3004, 0.2431, 0.8419], ["O", 0.4861, 0.2186, 0.715], ["O", 0.2193, 0.2976, 0.2151], ["O", 0.9764, 0.4933, 0.5065], ["O", 0.8942, 0.2355, 0.6619], ["Ta", 0.6132, 0.9424, 0.7592], ["O", 0.4609, 0.6938, 0.3145], ["Ta", 0.1032, 0.6776, 0.8333], ["Ta", 0.6909, 0.0405, 0.42], ["O", 0.3541, 0.938, 0.7065], ["Ta", 0.6958, 0.3261, 0.3466], ["O", 0.3098, 0.5, 0.5772], ["Ta", 0.3908, 0.6718, 0.8421], ["O", 0.9012, 0.9693, 0.6317], ["O", 0.8953, 0.3911, 0.3463], ["O", 0.1916, 0.5265, 0.8142], ["Ta", 0.6008, 0.5182, 0.4406], ["O", 0.9549, 0.0363, 0.222], ["O", 0.4709, 0.8507, 0.8092], ["Si", 0.0007, 0.7778, 0.3666], ["O", 0.8504, 0.8857, 0.5026], ["Ta", 0.969, 0.3222, 0.4855], ["O", 0.5532, 0.6406, 0.4808], ["O", 0.7374, 0.8815, 0.7716], ["O", 0.1749, 0.5357, 0.7131], ["O", 0.3293, 0.1176, 0.5391], ["O", 0.4158, 0.3303, 0.6012], ["O", 0.2012, 0.6004, 0.333], ["Ta", 0.9549, 0.1603, 0.6131], ["Si", 0.3924, 0.1706, 0.5962], ["O", 0.1486, 0.3029, 0.3765], ["O", 0.3897, 0.9348, 0.3231], ["Si", 0.1311, 0.4345, 0.7622], ["O", 0.7045, 0.114, 0.7935], ["Ta", 0.8894, 0.8432, 0.8096], ["O", 0.1218, 0.0181, 0.4617], ["O", 0.5412, 0.7294, 0.8864], ["O", 0.0278, 0.7984, 0.8403], ["O", 0.1549, 0.2595, 0.628], ["O", 0.7144, 0.7455, 0.5798], ["O", 0.3783, 0.4844, 0.6703], ["O", 0.9389, 0.4999, 0.8431], ["O", 0.7545, 0.7346, 0.8533], ["O", 0.9264, 0.7962, 0.7435], ["Ta", 0.3749, 0.7785, 0.3564], ["O", 0.3377, 0.4764, 0.8847], ["Ta", 0.6857, 0.1565, 0.6385], ["O", 0.5498, 0.8689, 0.3908], ["O", 0.0883, 0.7393, 0.678], ["O", 0.6671, 0.1491, 0.3674], ["O", 0.8103, 0.2327, 0.885], ["O", 0.7888, 0.2182, 0.4623], ["O", 0.2781, 0.7432, 0.4198], ["O", 0.7191, 0.4377, 0.2848], ["O", 0.053, 0.2152, 0.4617], ["Si", 0.5226, 0.5906, 0.318], ["O", 0.4557, 0.3426, 0.4647], ["H", 0.4362, 0.3647, 0.2995], ["H", 0.9309, 0.6562, 0.2113], ["H", 0.889, 0.9401, 0.2305], ["H", 0.3084, 0.3773, 0.2245], ["H", 0.4146, 0.498, 0.9079], ["H", 0.634, 0.7315, 0.8758], ["H", 0.3163, 0.3861, 0.8678], ["H", 0.8463, 0.2843, 0.9168]]}, "structure_after_r2scan": {"lattice_angstrom": [[11.0, 0.0, 0.0], [-5.5, 9.526, 0.0], [0.0, 0.0, 26.015]], "sites_fractional": [["Mo", 0.2266, 0.6837, 0.0561], ["S", 0.8935, 0.3507, 0.9962], ["S", 0.893, 0.3499, 0.1155], ["Mo", 0.3928, 0.0165, 0.0556], ["S", 0.0601, 0.6839, 0.9957], ["S", 0.0591, 0.6839, 0.1157], ["Mo", 0.2263, 0.1835, 0.0552], ["S", 0.8924, 0.8496, 0.9954], ["S", 0.8935, 0.8515, 0.1154], ["Mo", 0.3931, 0.5167, 0.0563], ["S", 0.0599, 0.184, 0.995], ["S", 0.0598, 0.1835, 0.1148], ["Mo", 0.5597, 0.8499, 0.0562], ["S", 0.2273, 0.5181, 0.9961], ["S", 0.2261, 0.5165, 0.1162], ["Mo", 0.5601, 0.3498, 0.0552], ["S", 0.2263, 0.0166, 0.9953], ["S", 0.2262, 0.0174, 0.1156], ["Mo", 0.7267, 0.6831, 0.0561], ["S", 0.3935, 0.351, 0.9956], ["S", 0.3935, 0.3491, 0.1154], ["Mo", 0.893, 0.0171, 0.0551], ["S", 0.5603, 0.6828, 0.9971], ["S", 0.5602, 0.6833, 0.1165], ["Mo", 0.7258, 0.1826, 0.0556], ["S", 0.3933, 0.8495, 0.9958], ["S", 0.3931, 0.8506, 0.116], ["Mo", 0.8927, 0.5172, 0.0556], ["S", 0.5595, 0.1826, 0.9953], ["S", 0.5596, 0.1832, 0.1156], ["Mo", 0.0597, 0.8507, 0.0555], ["S", 0.7266, 0.5174, 0.9953], ["S", 0.7254, 0.5151, 0.1155], ["Mo", 0.0606, 0.3505, 0.0556], ["S", 0.725, 0.0155, 0.9954], ["S", 0.7271, 0.0171, 0.1157], ["O", 0.8376, 0.6992, 0.6495], ["O", 0.2638, 0.6926, 0.6261], ["O", 0.237, 0.6558, 0.5223], ["Ta", 0.8024, 0.2993, 0.8187], ["O", 0.9884, 0.0363, 0.821], ["Ta", 0.163, 0.1603, 0.7897], ["O", 0.6663, 0.3391, 0.7918], ["Si", 0.779, 0.6124, 0.279], ["Ta", 0.0858, 0.1707, 0.2653], ["O", 0.431, 0.7575, 0.716], ["O", 0.7704, 0.6296, 0.4722], ["Ta", 0.9411, 0.8153, 0.472], ["O", 0.0436, 0.3117, 0.2877], ["O", 0.59, 0.512, 0.7222], ["O", 0.232, 0.1066, 0.2757], ["Ta", 0.3233, 0.1405, 0.4648], ["Ta", 0.6517, 0.3827, 0.7225], ["Si", 0.3239, 0.0681, 0.7005], ["Ta", 0.3066, 0.0689, 0.3318], ["Si", 0.3012, 0.3857, 0.6173], ["O", 0.7389, 0.0687, 0.5874], ["O", 0.8435, 0.0535, 0.3996], ["Ta", 0.4907, 0.6138, 0.7141], ["Ta", 0.0685, 0.4191, 0.3501], ["O", 0.6628, 0.6599, 0.2879], ["Ta", 0.1138, 0.6499, 0.4703], ["O", 0.0726, 0.468, 0.4286], ["O", 0.4793, 0.7759, 0.5658], ["Si", 0.3182, 0.6547, 0.574], ["O", 0.5534, 0.5824, 0.381], ["O", 0.6736, 0.4255, 0.4029], ["O", 0.1634, 0.3113, 0.756], ["O", 0.6351, 0.9526, 0.4856], ["O", 0.9957, 0.6897, 0.4177], ["O", 0.645, 0.7577, 0.6765], ["O", 0.2424, 0.7113, 0.8769], ["O", 0.4885, 0.2319, 0.3279], ["O", 0.9424, 0.3273, 0.7708], ["O", 0.4092, 0.4372, 0.2992], ["O", 0.924, 0.8644, 0.3991], ["Si", 0.7721, 0.7974, 0.6357], ["O", 0.2746, 0.074, 0.6418], ["Ta", 0.6327, 0.8059, 0.5236], ["O", 0.0243, 0.0752, 0.3292], ["O", 0.8466, 0.5352, 0.7253], ["O", 0.7129, 0.3262, 0.6638], ["O", 0.2584, 0.1526, 0.3894], ["Ta", 0.2353, 0.7273, 0.6962], ["O", 0.1464, 0.8883, 0.3511], ["O", 0.5167, 0.1456, 0.6012], ["O", 0.4214, 0.0659, 0.4418], ["O", 0.1641, 0.7262, 0.7699], ["O", 0.0714, 0.7814, 0.5071], ["O", 0.9755, 0.2732, 0.5531], ["O", 0.8989, 0.6863, 0.3224], ["Si", 0.918, 0.6889, 0.6997], ["O", 0.437, 0.5918, 0.7849], ["Ta", 0.0478, 0.1149, 0.4033], ["O", 0.2072, 0.0621, 0.741], ["O", 0.8433, 0.6716, 0.2227], ["O", 0.6132, 0.0222, 0.6903], ["O", 0.2885, 0.2365, 0.8387], ["O", 0.4683, 0.2126, 0.7135], ["O", 0.2223, 0.3002, 0.2185], ["O", 0.9619, 0.4953, 0.5058], ["O", 0.8808, 0.2269, 0.6604], ["Ta", 0.5954, 0.9339, 0.7587], ["O", 0.4486, 0.6921, 0.316], ["Ta", 0.0888, 0.6692, 0.8335], ["Ta", 0.6791, 0.0432, 0.4195], ["O", 0.3406, 0.9318, 0.7069], ["Ta", 0.6865, 0.3308, 0.3476], ["O", 0.3052, 0.4998, 0.5769], ["Ta", 0.3753, 0.6622, 0.8429], ["O", 0.8895, 0.9648, 0.6337], ["O", 0.886, 0.3905, 0.3475], ["O", 0.1736, 0.518, 0.8139], ["Ta", 0.591, 0.5222, 0.443], ["O", 0.9445, 0.0455, 0.221], ["O", 0.4552, 0.8403, 0.8092], ["Si", 0.9921, 0.7798, 0.3686], ["O", 0.8406, 0.8888, 0.5036], ["Ta", 0.9568, 0.3249, 0.4854], ["O", 0.5436, 0.6465, 0.4824], ["O", 0.7207, 0.8761, 0.7722], ["O", 0.1547, 0.5273, 0.7127], ["O", 0.3163, 0.1164, 0.5379], ["O", 0.4059, 0.3262, 0.6018], ["O", 0.1887, 0.6042, 0.3326], ["Ta", 0.9426, 0.1541, 0.6118], ["Si", 0.3797, 0.1654, 0.5953], ["O", 0.1388, 0.3054, 0.3772], ["O", 0.3821, 0.9385, 0.3215], ["Si", 0.111, 0.4257, 0.7619], ["O", 0.6846, 0.1085, 0.7909], ["Ta", 0.875, 0.8357, 0.8107], ["O", 0.1106, 0.0205, 0.4607], ["O", 0.5239, 0.7203, 0.8877], ["O", 0.0133, 0.7907, 0.8403], ["O", 0.1436, 0.2546, 0.625], ["O", 0.7002, 0.7466, 0.5805], ["O", 0.3603, 0.4762, 0.6709], ["O", 0.9226, 0.4929, 0.842], ["O", 0.7372, 0.7264, 0.853], ["O", 0.9068, 0.7881, 0.7438], ["Ta", 0.3631, 0.7807, 0.356], ["O", 0.325, 0.4635, 0.8822], ["Ta", 0.6713, 0.1464, 0.637], ["O", 0.5385, 0.8718, 0.3904], ["O", 0.0733, 0.7367, 0.679], ["O", 0.6546, 0.1507, 0.3671], ["O", 0.7886, 0.2262, 0.885], ["O", 0.7778, 0.2222, 0.4613], ["O", 0.267, 0.7451, 0.4196], ["O", 0.7132, 0.4452, 0.2868], ["O", 0.041, 0.2164, 0.4622], ["Si", 0.5176, 0.595, 0.3204], ["O", 0.4464, 0.3447, 0.466], ["H", 0.4403, 0.3689, 0.3041], ["H", 0.917, 0.6574, 0.2096], ["H", 0.8691, 0.9529, 0.2295], ["H", 0.3148, 0.3741, 0.2282], ["H", 0.3965, 0.4825, 0.9076], ["H", 0.6169, 0.7238, 0.8773], ["H", 0.3078, 0.3746, 0.8644], ["H", 0.8349, 0.2767, 0.9162]]}, "definitions": "The barrier for holes is the channel's valence edge less the insulator's, and that for electrons is the insulator's conduction edge less the channel's. By our own rule, the glass's valence edge passes over one filled level for every 20 anions, which in oxides usually puts it 0.2 to 0.7 eV under the highest, and with nitrogen can put it further. Its conduction edge passes over up to as many empty levels that are spread over fewer than ten atoms.", "run_times": ["r²SCAN and HSE06 on the channel in our DFT code, 2 runs (3 to 12 atoms): 8 to 30 s each on 16 vCPUs (AMD EPYC, Intel Xeon).", "melt, quench and vibrations of the glass with PET-MAD, 6 runs (104 atoms): 1,249 to 1,874 s each on 4 vCPUs (AMD EPYC, Intel Xeon).", "r²SCAN relaxation of the glass in our DFT code, 6 runs (104 atoms): 142 to 403 s each on 16 vCPUs (AMD EPYC, Intel Xeon).", "levels of the glass in our DFT code, once with HSE06 and twice with dielectric-dependent PBE0, 6 runs (104 atoms): 232 to 567 s each on 16 vCPUs (AMD EPYC, Intel Xeon).", "melt and quench of the film with PET-MAD, 16 runs (126 atoms): 1,244 to 2,056 s each on 4 vCPUs (AMD EPYC, Intel Xeon).", "relaxation of the sheet on the film with PET-MAD and D3, 16 runs (162 atoms): 260 to 736 s each on 4 vCPUs (AMD EPYC, Intel Xeon).", "r²SCAN+rVV10 relaxation of the stack in our DFT code, 16 runs (162 atoms): 72 to 241 s each on 16 vCPUs (AMD EPYC, Intel Xeon)."]}